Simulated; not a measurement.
{"material": "amorphous B₀.₆Ga₀.₄O₁.₅ on GaP", "family": "amorphous insulators on silicon, germanium and other cubic channels", "design": {"channel": "GaP", "host": "B", "guest": "Ga", "share": 0.4, "nitrogen": 0}, "what": "one cell of amorphous B₀.₆Ga₀.₄O₁.₅", "formula": "Ga20B30O75", "method": "Quenched from the melt with the learned potential PET-MAD, which also gave the vibrations, and relaxed with its cell in r²SCAN (our DFT code). The gap with vibrations is from one snapshot, so its difference from the gap at rest is noisy. A gap is at Γ. It passes over one filled level for every 20 anions, and up to as many empty ones that are spread over fewer than ten atoms. The optical permittivity is from r²SCAN in VASP.", "check_against_measurements": {"summary": "This method failed its check, against internal photoemission from one group on 12 channels and photoemission from seven groups on silicon. Between channels, a change in the insulator's conduction edge over the channel's valence edge was 0.68 eV off (root mean square), where 0.5 was allowed and predicting no change gives 0.70. A change of insulator was 0.69 eV off for electrons, against 0.64, and 0.87 for holes, against 0.92. Without silica, both were about twice as far off as predicting no change. Against internal photoemission, the conduction edges of insulators other than silica lay 0.5 eV too low on silicon, on average, and 0.5 eV too high on germanium. Barriers for holes were 0.7 eV too high on average, and Al₂O₃'s and HfO₂'s on silicon 0.9 to 2.3 eV too high. Nine of the alloy channels weren't compared, SiGe among them. The channel's gap, which the barrier for electrons subtracts, is unchecked, as are the density, the permittivity and the bonds.", "properties": {}}, "caveats": ["By our own rule, a cell is partly crystallised if its cations' strongest Bragg peak is over half a perfect crystal's. Glassy ones have 0.15 to 0.4 of it, and some lie between.", "The hybrid's gaps of these glasses can miss those of real films by about 2 eV either way. Silica's is 9.9 eV against a measured 8.9 (Afanas'ev and Stesmans, 2000)."], "quench_ps": 14.4, "partly_crystallised": false, "density_g_cm3": 2.761, "optical_permittivity_zz": 2.321, "gap_ev": {"r2scan": 4.39, "hse06": 5.627, "dielectric_dependent_pbe0": 8.293, "dielectric_dependent_pbe0_with_vibrations": 7.806}, "cations": {"B": {"anions_around": 3.033, "median_bond_angstrom": 1.375}, "Ga": {"anions_around": 4.15, "median_bond_angstrom": 1.846}}, "largest_force_left_ev_angstrom": 0.024, "structure_from_learned_potential": {"lattice_angstrom": [[12.32, 0.0, 0.0], [0.0, 12.32, 0.0], [0.0, 0.0, 12.32]], "sites_fractional": [["O", 0.3139, 0.4723, 0.451], ["O", 0.0007, 0.3273, 0.2932], ["Ga", 0.1528, 0.4315, 0.7495], ["O", 0.4343, 0.251, 0.9482], ["B", 0.1012, 0.816, 0.255], ["O", 0.7965, 0.31, 0.1455], ["O", 0.0165, 0.2594, 0.0302], ["B", 0.1241, 0.2574, 0.0111], ["B", 0.9348, 0.9981, 0.5131], ["O", 0.271, 0.339, 0.7912], ["O", 0.0847, 0.2623, 0.457], ["O", 0.0428, 0.6414, 0.9406], ["Ga", 0.7843, 0.062, 0.3821], ["B", 0.2789, 0.6387, 0.7987], ["O", 0.8068, 0.6892, 0.9393], ["B", 0.8046, 0.9398, 0.8587], ["O", 0.7239, 0.7563, 0.6145], ["Ga", 0.7364, 0.6973, 0.0624], ["O", 0.6916, 0.6397, 0.2928], ["B", 0.3244, 0.097, 0.5331], ["O", 0.88, 0.58, 0.5832], ["O", 0.898, 0.5396, 0.7724], ["O", 0.2254, 0.6058, 0.0847], ["B", 0.2057, 0.6832, 0.1436], ["O", 0.1916, 0.3448, 0.0168], ["O", 0.8978, 0.4587, 0.9878], ["B", 0.9574, 0.8336, 0.7511], ["O", 0.5731, 0.1281, 0.8944], ["O", 0.8198, 0.1587, 0.2645], ["O", 0.1997, 0.4018, 0.5961], ["O", 0.5331, 0.8699, 0.426], ["B", 0.8483, 0.3307, 0.6154], ["B", 0.1338, 0.0633, 0.9443], ["O", 0.6855, 0.2818, 0.3053], ["O", 0.9252, 0.4965, 0.2419], ["O", 0.0062, 0.763, 0.2472], ["B", 0.76, 0.3154, 0.7895], ["Ga", 0.8614, 0.7574, 0.5586], ["O", 0.1149, 0.9127, 0.3056], ["O", 0.4644, 0.2015, 0.7593], ["B", 0.3784, 0.9007, 0.7344], ["O", 0.7327, 0.5547, 0.1272], ["Ga", 0.1739, 0.8624, 0.8556], ["Ga", 0.8482, 0.4456, 0.1282], ["O", 0.6933, 0.9249, 0.842], ["O", 0.9663, 0.0207, 0.0935], ["Ga", 0.9392, 0.3271, 0.9268], ["O", 0.0327, 0.8559, 0.8243], ["Ga", 0.1252, 0.1436, 0.5484], ["O", 0.9608, 0.759, 0.6721], ["B", 0.6117, 0.3645, 0.3122], ["O", 0.0426, 0.3302, 0.8032], ["B", 0.1392, 0.6318, 0.8984], ["B", 0.669, 0.8237, 0.1836], ["O", 0.54, 0.5089, 0.838], ["O", 0.4266, 0.0666, 0.5384], ["O", 0.3936, 0.3839, 0.5958], ["O", 0.6837, 0.3851, 0.8304], ["O", 0.2628, 0.6548, 0.6893], ["O", 0.0859, 0.1772, 0.6901], ["O", 0.0495, 0.1418, 0.3103], ["B", 0.7618, 0.6381, 0.3785], ["B", 0.8277, 0.5069, 0.5159], ["O", 0.4166, 0.8548, 0.6368], ["O", 0.2068, 0.8065, 0.4971], ["O", 0.6142, 0.772, 0.1033], ["B", 0.9477, 0.0227, 0.9861], ["Ga", 0.0659, 0.4079, 0.521], ["O", 0.2659, 0.883, 0.7375], ["O", 0.1791, 0.1639, 0.9726], ["O", 0.238, 0.0561, 0.4722], ["Ga", 0.278, 0.7785, 0.6159], ["Ga", 0.4627, 0.4512, 0.4559], ["O", 0.4356, 0.9491, 0.811], ["B", 0.5606, 0.5545, 0.6199], ["B", 0.9837, 0.4373, 0.3135], ["B", 0.044, 0.243, 0.3505], ["O", 0.6492, 0.0172, 0.4068], ["O", 0.0251, 0.0597, 0.9161], ["O", 0.8327, 0.263, 0.8521], ["O", 0.7676, 0.5425, 0.4325], ["Ga", 0.5683, 0.0149, 0.8044], ["O", 0.0484, 0.0098, 0.5265], ["O", 0.7819, 0.7993, 0.1769], ["B", 0.4698, 0.5806, 0.788], ["Ga", 0.1562, 0.9301, 0.4437], ["O", 0.7642, 0.3018, 0.6773], ["B", 0.6801, 0.5496, 0.2275], ["Ga", 0.9489, 0.076, 0.2247], ["O", 0.5224, 0.3497, 0.3728], ["O", 0.1996, 0.9767, 0.9419], ["O", 0.0419, 0.4997, 0.6494], ["Ga", 0.3588, 0.27, 0.6889], ["O", 0.6103, 0.9766, 0.659], ["O", 0.6366, 0.4885, 0.6716], ["O", 0.9555, 0.3024, 0.6321], ["O", 0.6263, 0.4596, 0.2543], ["O", 0.5497, 0.5529, 0.5112], ["O", 0.2814, 0.1822, 0.5943], ["O", 0.0204, 0.4846, 0.4071], ["O", 0.3802, 0.6134, 0.8418], ["B", 0.6218, 0.4613, 0.7789], ["B", 0.7685, 0.2552, 0.2352], ["B", 0.9429, 0.5447, 0.6753], ["O", 0.8485, 0.9852, 0.9459], ["Ga", 0.9084, 0.5902, 0.9106], ["O", 0.1924, 0.7693, 0.2037], ["O", 0.4899, 0.6134, 0.6834], ["O", 0.8753, 0.0906, 0.496], ["O", 0.8261, 0.7263, 0.404], ["O", 0.8901, 0.8983, 0.5114], ["O", 0.6312, 0.8924, 0.2597], ["O", 0.8355, 0.3972, 0.5274], ["B", 0.4897, 0.1966, 0.8687], ["B", 0.6043, 0.9245, 0.3629], ["O", 0.8762, 0.9679, 0.3033], ["O", 0.2149, 0.7164, 0.8786], ["B", 0.2991, 0.4228, 0.5465], ["Ga", 0.3007, 0.2981, 0.9331], ["B", 0.0234, 0.2608, 0.714], ["Ga", 0.7111, 0.8717, 0.6947], ["Ga", 0.8797, 0.8211, 0.2891], ["Ga", 0.5092, 0.9454, 0.5488], ["O", 0.857, 0.8978, 0.7642], ["O", 0.1891, 0.5473, 0.8384]]}, "structure_after_r2scan": {"lattice_angstrom": [[12.34, -0.096, -0.323], [-0.096, 11.725, -0.051], [-0.323, -0.051, 12.142]], "sites_fractional": [["O", 0.3433, 0.4951, 0.4564], ["O", 0.9759, 0.3391, 0.2971], ["Ga", 0.1563, 0.4291, 0.7558], ["O", 0.4556, 0.2487, 0.9448], ["B", 0.0717, 0.8073, 0.249], ["O", 0.7893, 0.31, 0.1342], ["O", 0.0484, 0.2843, 0.0502], ["B", 0.1522, 0.2787, 0.0243], ["B", 0.9095, 0.0146, 0.5186], ["O", 0.2778, 0.3387, 0.7928], ["O", 0.074, 0.2811, 0.4618], ["O", 0.0372, 0.6807, 0.908], ["Ga", 0.7654, 0.0686, 0.3657], ["B", 0.2778, 0.6374, 0.8147], ["O", 0.7896, 0.6839, 0.9231], ["B", 0.8448, 0.93, 0.8376], ["O", 0.7202, 0.7525, 0.6154], ["Ga", 0.709, 0.6897, 0.0362], ["O", 0.6823, 0.6204, 0.2881], ["B", 0.3108, 0.1031, 0.5189], ["O", 0.8688, 0.5529, 0.5839], ["O", 0.9059, 0.5212, 0.7758], ["O", 0.1676, 0.6124, 0.0461], ["B", 0.1645, 0.6829, 0.123], ["O", 0.2304, 0.3618, 0.0304], ["O", 0.9143, 0.4757, 0.9976], ["B", 0.9955, 0.8228, 0.7225], ["O", 0.6037, 0.1435, 0.877], ["O", 0.8127, 0.1424, 0.2398], ["O", 0.2183, 0.4336, 0.5931], ["O", 0.5117, 0.8666, 0.4025], ["B", 0.8164, 0.3004, 0.6511], ["B", 0.1454, 0.072, 0.9538], ["O", 0.6915, 0.2695, 0.3015], ["O", 0.9018, 0.5152, 0.2436], ["O", 0.9784, 0.7508, 0.2279], ["B", 0.7555, 0.3104, 0.8322], ["Ga", 0.8511, 0.7255, 0.5655], ["O", 0.0871, 0.9045, 0.3079], ["O", 0.4589, 0.1831, 0.7549], ["B", 0.4172, 0.8952, 0.733], ["O", 0.7083, 0.5471, 0.11], ["Ga", 0.1976, 0.8726, 0.8491], ["Ga", 0.8356, 0.4537, 0.119], ["O", 0.7473, 0.9593, 0.7828], ["O", 0.9796, 0.002, 0.1043], ["Ga", 0.9558, 0.3345, 0.9416], ["O", 0.0948, 0.8711, 0.739], ["Ga", 0.1152, 0.1514, 0.5461], ["O", 0.9785, 0.7384, 0.6441], ["B", 0.6164, 0.3543, 0.3143], ["O", 0.0445, 0.3297, 0.8156], ["B", 0.1414, 0.6427, 0.9193], ["B", 0.6408, 0.8194, 0.1598], ["O", 0.5522, 0.5247, 0.8767], ["O", 0.4116, 0.0719, 0.512], ["O", 0.4093, 0.3953, 0.6075], ["O", 0.6963, 0.3962, 0.8774], ["O", 0.2644, 0.6551, 0.702], ["O", 0.0958, 0.1937, 0.6877], ["O", 0.0367, 0.1476, 0.3192], ["B", 0.7549, 0.6104, 0.3756], ["B", 0.806, 0.4719, 0.524], ["O", 0.4263, 0.8526, 0.6248], ["O", 0.1976, 0.8022, 0.5044], ["O", 0.5885, 0.7663, 0.0721], ["B", 0.96, 0.012, 0.9947], ["Ga", 0.0902, 0.4374, 0.5088], ["O", 0.307, 0.8901, 0.7518], ["O", 0.196, 0.1784, 0.9751], ["O", 0.215, 0.056, 0.4694], ["Ga", 0.2768, 0.7845, 0.6273], ["Ga", 0.4897, 0.4592, 0.4765], ["O", 0.4946, 0.9315, 0.8044], ["B", 0.5781, 0.5699, 0.6559], ["B", 0.969, 0.4567, 0.313], ["B", 0.0265, 0.2547, 0.355], ["O", 0.6317, 0.0187, 0.3844], ["O", 0.0351, 0.0663, 0.9318], ["O", 0.8373, 0.259, 0.8889], ["O", 0.7592, 0.5067, 0.4266], ["Ga", 0.6061, 0.0292, 0.7772], ["O", 0.024, 0.0146, 0.5226], ["O", 0.7534, 0.7931, 0.1638], ["B", 0.4746, 0.5862, 0.8161], ["Ga", 0.1314, 0.9231, 0.4515], ["O", 0.7343, 0.2868, 0.7194], ["B", 0.6619, 0.534, 0.2116], ["Ga", 0.9463, 0.0556, 0.2346], ["O", 0.5498, 0.3505, 0.3977], ["O", 0.2096, 0.9814, 0.9522], ["O", 0.0369, 0.4741, 0.6471], ["Ga", 0.3612, 0.2715, 0.6869], ["O", 0.6143, 0.9986, 0.6224], ["O", 0.655, 0.508, 0.717], ["O", 0.9162, 0.2559, 0.6727], ["O", 0.6092, 0.4374, 0.2333], ["O", 0.5763, 0.5638, 0.5444], ["O", 0.2773, 0.1958, 0.58], ["O", 0.0263, 0.5121, 0.3977], ["O", 0.3792, 0.6033, 0.8615], ["B", 0.6363, 0.4772, 0.823], ["B", 0.7651, 0.2476, 0.2205], ["B", 0.9398, 0.5212, 0.6758], ["O", 0.8673, 0.9679, 0.9422], ["Ga", 0.9093, 0.6043, 0.9043], ["O", 0.1651, 0.7585, 0.1992], ["O", 0.4962, 0.6207, 0.7112], ["O", 0.8555, 0.1092, 0.4843], ["O", 0.8201, 0.7051, 0.4051], ["O", 0.8543, 0.9186, 0.5513], ["O", 0.5987, 0.8894, 0.2331], ["O", 0.8003, 0.3626, 0.555], ["B", 0.5052, 0.1943, 0.8613], ["B", 0.5807, 0.9228, 0.3388], ["O", 0.8644, 0.9524, 0.3177], ["O", 0.2274, 0.7255, 0.8926], ["B", 0.3202, 0.4461, 0.5519], ["Ga", 0.3207, 0.2972, 0.9363], ["B", 0.0149, 0.2548, 0.7264], ["Ga", 0.7316, 0.9032, 0.6349], ["Ga", 0.8535, 0.8016, 0.2806], ["Ga", 0.4983, 0.9492, 0.5273], ["O", 0.9072, 0.8608, 0.7785], ["O", 0.1847, 0.5501, 0.8501]]}, "run_times": ["r²SCAN and HSE06 on the channel's crystal in our DFT code (8 atoms): 15 s on 16 vCPUs (AMD EPYC).", "melt, quench and vibrations of the glass with PET-MAD, 6 runs (125 atoms): 2,158 to 3,386 s each on 4 vCPUs (AMD EPYC).", "r²SCAN relaxation of the glass in our DFT code, 6 runs (125 atoms): 205 to 811 s each on 16 vCPUs (AMD EPYC, Intel Xeon).", "levels of the glass in our DFT code, once with HSE06 and twice with dielectric-dependent PBE0, 6 runs (125 atoms): 286 to 542 s each on 16 vCPUs (AMD EPYC).", "melt and quench of the insulator on the channel with PET-MAD, 10 runs (250 atoms): 810 to 1,609 s each on 16 vCPUs (AMD EPYC, Intel Xeon).", "r²SCAN relaxation of the stack in our DFT code, 10 runs (250 atoms): 189 to 366 s each on 16 vCPUs (AMD EPYC, Intel Xeon)."]}